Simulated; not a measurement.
{"formula": "RbPuSn2Br8", "space_group": "P-1", "property": "relaxed structure and formation energy", "method": {"name": "r²SCAN+U (U = 1 eV on Pu)", "program": "dft", "known_error": "On 18 oxides and halides of Np and Pu in our tests, each left out of the fit of its elements' energies, it missed measured formation enthalpies by 0.04 eV per atom on average, but, partly against estimated enthalpies, it put some halides 0.05 to 0.27 too low."}, "notes": ["A learned potential took the relaxation's first steps, and DFT finished it. No distortion of lower symmetry was looked for, except any that an order of spins or orbitals brings, so the crystal may be unstable against one.", "The values with spin–orbit coupling rest on a further run, with no atom moved and the spins started along c. All the others leave it out.", "The hull is built from a list of measured and predicted phases of these elements, in the same method. Most of those were relaxed by a learned potential and then loosely by DFT, which in a few left the potential's cell as it was.", "The energies of the metals with a U, and of O₂, F₂ and Cl₂, each have a shift that is fitted to measured formation enthalpies.", "The density takes Pu's mass number as 244.", "A label such as Br1 counts that element's sites, in the structure's order.", "The formation energy is relative to bcc Rb, Pu's fitted energy, grey Sn and solid Br₂.", "Our list of phases has no other structure of this formula, so none was compared.", "The moments on plutonium are the spins alone, without the orbital moment, which opposes the spin and is usually as large or larger. The real moments on plutonium, and their order, may be quite different, or they may vanish. With five 5f electrons plutonium's real moment is about 1 μB at most, and with six it is zero, so a larger spin here doesn't mean a larger real moment.", "Plutonium has no stable isotope, so this crystal is radioactive.", "The formation energy isn't corrected for spin–orbit coupling.", "In our tests on NpO₂ and PuO₂, the gap in r²SCAN+U was 0.9 to 1.4 eV too narrow (against the measured gaps in McCleskey et al., J. Appl. Phys. 113, 013515, 2013).", "r²SCAN+U can choose the wrong magnetic order, or give one to a crystal that really has none."], "caution": "Some of these results are doubtful; see the notes after them.", "values": {"formation_energy_eV_per_atom": -1.384, "energy_above_hull_meV_per_atom": 48, "band_gap_eV": 1.82, "gap_is_direct": false, "least_direct_gap_eV": 1.84, "density_g_per_cm3": 4.32, "volume_Å3_per_atom": 38.6, "magnetic_order": "ferromagnetic", "kind_of_order_is_decided_in_this_method": false, "net_moment_μB_per_formula_unit": 5.0, "band_gap_with_spin_orbit_eV": 1.75, "dimensions_of_bonding": 3, "is_polar": false, "nearest_neighbours_Å": {"Sn–Br": 2.67, "Pu–Br": 2.88, "Rb–Br": 3.36}, "neighbours": {"Rb": "6 Br (2 at 3.36, 2 at 3.39 and 2 at 3.41 Å) [RbBr₆ octahedron, angles 72 to 108°]", "Pu": "6 Br (2 at 2.88, 2 at 2.89 and 2 at 2.92 Å) [PuBr₆ octahedron, angles 87 to 93°]", "Sn": "5 Br at 2.67 to 3.36 Å [1 more Br at 3.64 Å]", "Br1": "1 Sn at 2.82 Å and 1 Pu at 2.92 Å", "Br2 and Br3": "1 Pu at 2.88 to 2.89 Å, 1 Sn at 2.96 to 3.05 Å and 1 Rb at 3.36 to 3.39 Å", "Br4": "2 Sn at 2.67 and 3.36 Å and 1 Rb at 3.41 Å"}, "lowest_mixture_of_other_formulas": [{"formula": "RbSn2Br5", "space_group": "I4/mcm", "share_of_atoms": 0.667, "formation_energy_eV_per_atom": -1.155, "structure_is_from": "the Materials Project"}, {"formula": "PuBr3", "space_group": "C2/m", "share_of_atoms": 0.333, "formation_energy_eV_per_atom": -1.983, "structure_is_from": "the Materials Project"}], "energy_above_that_mixture_meV_per_atom": 48}, "structure": {"cell": {"a": 6.663, "b": 7.273, "c": 9.606, "alpha": 84.83, "beta": 87.84, "gamma": 88.56}, "sites": [["Rb", "1a", 0, 0, 0], ["Pu", "1b", 0, 0, 0.5], ["Sn", "2i", 0.4988, 0.4865, 0.2492], ["Br", "2i", 0.2418, 0.332, 0.467], ["Br", "2i", 0.2376, 0.8303, 0.2881], ["Br", "2i", 0.2677, 0.8655, 0.7184], ["Br", "2i", 0.2589, 0.3835, 0.055]], "relaxed_in": "r²SCAN+U (U = 1 eV on Pu)", "before_relaxation": {"source": "a calculated one from the Alexandria database", "space_group": "P-1", "cell": {"a": 6.931, "b": 7.282, "c": 9.444, "alpha": 86.17, "beta": 87.67, "gamma": 88.05}, "sites": [["Rb", "1a", 0, 0, 0], ["Pu", "1b", 0, 0, 0.5], ["Sn", "2i", 0.4901, 0.4866, 0.2487], ["Br", "2i", 0.2397, 0.3244, 0.4736], ["Br", "2i", 0.2426, 0.835, 0.2869], ["Br", "2i", 0.2599, 0.857, 0.7148], ["Br", "2i", 0.268, 0.3809, 0.037]]}}, "notes_on_the_results": {"notes": ["Through its 6 Br, Pu shares corners with 6 Sn. Through its 5 Br, Sn shares an edge with 1 Sn, and corners with 3 Pu. That count leaves out Rb.", "The magnetic order is undecided, since the lowest states are too close to rank with confidence.", "Occupations of the f shells' natural orbitals, out of 1 for each spin, with U = 1 eV on Pu: Pu, majority 1.00, 0.99 × 4, 0.08, 0.07 and minority 0.04 × 2, 0.03, 0.02, 0.01 × 2, 0.00. These 5f orbitals are found without spin–orbit coupling, which would mix them, so the real states are combinations of them.", "The electrons with a U may settle in several states, and this is the lowest that a search found in this cell.", "The band gap is indirect, from the zone-boundary point k = (0, 0.5, 0.5) to the zone-boundary point k = (0.5, 0.5, 0). Both edges of the gap belong to the majority spin. The least direct gap within one spin lies at the zone-boundary point k = (0, 0.5, 0.5). Here k is in the reciprocal axes of the conventional cell."]}, "run_times": {"relaxation_and_ground_state": ["The learned potential PET-OMat, first guess at the structure, which DFT may not use (12 atoms): 8 s on 4 vCPUs (Intel Xeon).", "r²SCAN+U single point, 9 runs (12 atoms, spin-polarised): from 39 s (18 k-points, light settings) to 6.4 min (24 k-points) on 4 vCPUs (Intel Xeon), summing to 13 min.", "r²SCAN+U single point, 8 runs (24 atoms, spin-polarised): from 21 s (8 k-points, light settings) to 6.1 min (50 k-points) on 16 vCPUs (Intel Xeon), summing to 10 min.", "r²SCAN+U search for the lowest filling of the orbitals, 2 runs (12 atoms, 8 k-points, spin-polarised, light settings): 64 s to 3.4 min each on 4 vCPUs (Intel Xeon).", "r²SCAN+U relaxation, 4 runs (spin-polarised): from 4.1 min (12 atoms, 96 k-points, 2 steps) to 20 min (12 atoms, 24 k-points, 14 steps) on 16 vCPUs (Intel Xeon), summing to 34 min.", "r²SCAN+U relaxation (24 atoms, 50 k-points, spin-polarised, 2 steps): 9.8 min on 32 vCPUs (Intel Xeon).", "r²SCAN+U single point with band energies, 3 runs (12 atoms, spin-polarised): from 19 s (18 k-points, bands at 16 k-points) to 99 s (96 k-points, bands at 90 k-points) on 16 vCPUs (Intel Xeon), summing to 3.2 min.", "r²SCAN+U+SOC single point with band energies (12 atoms, 18 k-points, bands at 16 k-points): 2.4 min on 16 vCPUs (Intel Xeon).", "Together these used 20 vCPU-hours."]}}